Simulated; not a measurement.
{"step": "Ru(Me-amd)2(CO)2* → Ru(CH3NC(CH3)NCH2)(Me-amd)(CO)2* + H*", "covered_by": "B*, 18 in the cell, or 10.6 a nm²", "abbreviations": {"Me-amd": "N,N'-dimethylacetamidinate, C4H9N2"}, "face": "Ru(10-15)", "about": "Part of a network of reactions for the thermal atomic layer deposition of Ru on itself. The slab was cut from the crystal at rev-vdW-DF2's lattice (a = 2.711, c = 4.276 Å), and is 7.2 Å thick, with its lowest 50% of atoms held. It has narrow (0001) terraces, between steps of both close-packed sorts. In rev-vdW-DF2's tests of this slab with Cl, CO and an adatom, a finer k-mesh than the energies' moved an energy of adsorption by up to 0.01 eV (0.6%), a wider cell (where the site was the same) by 0.01 eV (0.6%), and more held layers by 0.13 eV (7.0%), where the percentages are of those energies' mean size.", "method": "Plane-wave PAW DFT in our DFT code. rev-vdW-DF2 made the structures and vibrations, from starts that learned potentials proposed, and r²SCAN+rVV10, optB88-vdW and RPBE are single points on those structures. optB88-vdW is close kin to rev-vdW-DF2, so their agreement shows little. RPBE has no dispersion, so it binds large fragments too weakly, to the slab and to each other. A star marks what is adsorbed. Energies are electronic, with no zero-point energy unless they say so. PET-MAD ran with D3 dispersion. The slab is Ru100, with its lowest 50 atoms held, in a cell of 1.69 nm² by 27.5 Å, with a dipole correction. Its k-mesh is 2×2 shifted for structures and 2×2 shifted for energies, which are extrapolated from a Gaussian smearing of 0.2 eV. Each energy had a search for lower electronic states. rev-vdW-DF2's also tested for a magnet, and the other methods have spin only where it found one. In a bond or a structure the slab's atoms are marked (s) and the layer's (l), and z is from the slab's highest atom under the layer alone. Atoms count as bonded within 1.22 times the sum of their covalent radii plus 0.1 Å, and hollows of different stacking aren't told apart. Wavenumbers are with the slab held still, so by the reduced mass the stretch of a bond to one of its atoms is too low, by up to about half where that atom is much the lighter. The layer is held still too, so the stretch of a heavy atom's bond to one of its light atoms can be several times too low. The layer serves as the surface. Its atoms stay near their places in the lowest arrangement found in which all touch the slab, and none of the slab's moves by over about 1.8 Å. Each energy is taken against that layer alone. Whatever the equation names is added to the whole layer. Whether such a layer would form, or last at a process's temperature, isn't tested here. Each reactant and product is at its lowest found, in a cell of its own with the whole layer.", "the_layer_alone_in_rev-vdW-DF2": {"copies_by_their_bonds": {"B to 5 Ru": 13, "B to 4 Ru": 4, "B to 3 Ru": 1}, "contacts_of_bonding_length_between_copies": {"B–B": 11}, "it_rebuilds_the_face": "It moves atoms of the slab by up to about 1.5 Å."}, "search": "The learned potential PET-MAD began 18 scans and 40 guesses with the bonds half made, and refined the lowest. Another search began from a low pose of Ru(Me-amd)2(CO)2* that DFT had relaxed, and DFT also tried pulling that apart. DFT tried only the lowest few paths, and a lower one may exist. Moves between sites are taken to be faster than the step.", "known_errors": ["Against 15 barriers of small molecules on Ru, Rh, Ir and NiAl, derived from measurements (three are those of functionals that match molecular beams, one of them RPBE), the mean absolute error was 0.41 eV (46% of the mean size) in rev-vdW-DF2, 0.50 (55%) in r²SCAN+rVV10, 0.35 (39%) in optB88-vdW and 0.16 (18%) in RPBE. On average rev-vdW-DF2 put the 7 from the gas 0.56 eV (77%) too low, the 5 splittings on the surface 0.29 eV (31%) too low and the 3 recombinations 0.28 eV (22%) too high. In rev-vdW-DF2, 29 differences between them of over 0.2 eV (0.87 on average) were 58% off, and 86% had the right sign. So rev-vdW-DF2 missed our pass mark (0.2 eV and 25%, with differences under 50% off and 85% right in sign). RPBE met it. Trends between faces are barely tested. No measured case had a halogen, a precursor or a large ligand, or was on Mo or a silicide.", "In all 26 whole reactions that were checked against tabulated enthalpies (of metal halides, carbonyls and RuO₄), all four methods put the way from the gaseous precursor to the film too far uphill, by a mean 1.6 to 1.9 eV a molecule (47% to 57% of the mean size). Their spread doesn't show this error, and how it's shared among the steps is unknown.", "That check is of clean faces. Among spectators only two values were checked, water's binding among O on Ru and CO's barrier to burning among O on Rh (with 0.44 of a layer, against the measured 0.5), and the mean absolute error was 0.18 eV (20% of the mean size) in rev-vdW-DF2, 0.33 (37%) in r²SCAN+rVV10, 0.18 (21%) in optB88-vdW and 0.27 (30%) in RPBE. These are too few for a pass.", "A lower arrangement may exist. A fragment that is no step's reactant has seldom had such a start.", "Of 161 random states and tops on covered faces, a search twice as long from another seed found one lower by over 0.1 eV for 29 (18%), by 1.12 eV at most, and only a higher one for 25. It found one for 1 of the 2 that had none.", "In 14 random cases with no spin in the narrower cells, VASP's r²SCAN+rVV10 gave the saddles' heights over their two ends within 0.008 eV of this program's on average (1.0% of their mean size), and 0.04 eV at worst."], "outcome": "The top is a saddle that was converged on DFT's forces, with a negative curvature along its mode. DFT relaxations from its two sides gave the structures before and after it. Those could stop at 0.05 eV/Å, so either may be a shelf and no true minimum.", "top_above_the_reactants_eV": {"covered": {"rev-vdW-DF2": 0.72, "r²SCAN+rVV10": 0.73, "optB88-vdW": 0.81, "RPBE": 0.71, "range": "0.10 eV, 13% of their mean size (0.09 eV without RPBE)"}, "clean": {"rev-vdW-DF2": 0.73, "r²SCAN+rVV10": 0.82, "optB88-vdW": 0.87, "RPBE": 0.93}}, "top_above_the_free_molecule_eV": {"covered": {"rev-vdW-DF2": -2.65, "r²SCAN+rVV10": -3.01, "optB88-vdW": -2.53, "RPBE": -0.06, "range": "2.95 eV, 143% of their mean size (0.48 eV without RPBE)", "signs": "agree"}, "clean": {"rev-vdW-DF2": -4.94, "r²SCAN+rVV10": -5.62, "optB88-vdW": -4.67, "RPBE": -0.96}}, "rise_of_the_top_from_the_clean_face_eV": {"rev-vdW-DF2": 2.29, "r²SCAN+rVV10": 2.61, "optB88-vdW": 2.14, "RPBE": 0.9, "range": "1.71 eV, 86% of their mean size (0.47 eV without RPBE)", "signs": "agree"}, "rates": {"about": "By transition-state theory, at kT/h over the highest in free energy of the top and the two sides, with no tunnelling, diffusion or count of equivalent paths. Where two fragments meet, a constant is per site, and is to be multiplied by both coverages. The adsorbate's atoms vibrate harmonically on a rigid slab, with imaginary modes and those under 50 cm⁻¹ raised to that, which understates the entropy of what is loosely bound. They leave out the layer's own vibrations and the entropy of its arrangements. The products apart have no energy here, so no rise to them is counted.", "°C": [200, 300, 400], "forward": {"rev-vdW-DF2_zero_point_change_to_the_top_eV": -0.14, "rev-vdW-DF2_prefactor_over_the_top_at_300_°C_per_s": "1.0e+12", "log10_rate_constant_per_s": {"rev-vdW-DF2": [5.9, 6.9, 7.7], "r²SCAN+rVV10": [5.7, 6.8, 7.6], "optB88-vdW": [4.9, 6.2, 7.0], "RPBE": [5.9, 7.0, 7.8], "range": [1.0, 0.8, 0.8], "range_without_RPBE": [1.0, 0.7, 0.7]}}, "from_the_gas": {"about": "Of an ideal gas that is trapped at every collision, and then either leaves or takes this step, on 15 sites a nm².", "collisions_per_site_and_s_at_10_Pa": [4500.0, 4100.0, 3700.0], "log10_chance_per_collision": {"rev-vdW-DF2": [0.0, 0.0, 0.0], "r²SCAN+rVV10": [0.0, 0.0, 0.0], "optB88-vdW": [0.0, 0.0, 0.0], "RPBE": [-8.2, -8.5, -8.6], "range": [8.2, 8.5, 8.6], "range_without_RPBE": [0.0, 0.0, 0.0]}}}, "in_rev-vdW-DF2": {"apart": {"Ru(Me-amd)2(CO)2*": "Ru to 1 B and 2 Ru; N to 1 B; C to 1 Ru (×2); O to 1 Ru"}, "along_the_path": {"before": {"eV_against_the_top_on_the_structures_mesh": -0.45, "parting_C2–H3_Å": 1.1, "bonded": "Ru to 1 Ru; N to 1 Ru; C to 1 Ru; O to 1 Ru"}, "top": {"eV_against_the_top_on_the_structures_mesh": 0.0, "parting_C2–H3_Å": 1.71, "bonded": "Ru to 1 Ru; H to 1 Ru; C to 1 Ru (×2); N to 1 Ru; O to 1 Ru"}, "after": {"eV_against_the_top_on_the_structures_mesh": -0.02, "parting_C2–H3_Å": 2.1, "bonded": "Ru to 1 Ru; H to 1 Ru; C to 1 Ru (×2); N to 1 Ru; O to 1 Ru"}}, "at_the_top": {"bonds_to_the_slab_Å": {"Ru1–Ru(s)": [2.82], "H3–Ru(s)": [1.67], "C7–Ru(s)": [2.19], "N12–Ru(s)": [2.09], "C34–Ru(s)": [1.92], "O35–Ru(s)": [2.21]}, "own_bonds_Å": {"Ru1–N6": 2.05, "C2–N6": 1.31, "N6–C7": 1.42, "C7–C8": 1.5, "Ru1–N12": 2.23, "C7–N12": 1.4, "N12–C13": 1.46, "Ru1–N21": 2.1, "C17–N21": 1.44, "N21–C22": 1.32, "C22–C23": 1.5, "Ru1–N27": 2.11, "C22–N27": 1.34, "N27–C28": 1.44, "Ru1–C32": 1.84, "C32–O33": 1.16, "Ru1–C34": 2.07, "C34–O35": 1.23}, "bader_charge_e": -0.27, "bader_charges_e": {"Ru1": 1.13, "C2": 0.55, "N6": -1.13, "C7": 0.6, "C8": 0.01, "N12": -1.01, "C13": 0.34, "C17": 0.36, "N21": -1.14, "C22": 1.04, "C23": 0.01, "N27": -1.11, "C28": 0.38, "C32": 0.97, "O33": -1.11, "C34": 0.57, "O35": -1.1}, "work_function_eV": {"the_layer_alone": 5.22, "with_it": 3.91}, "wavenumbers_cm-1": "247i 32 40 51 58 69 69 79 83 92 95 110 120 124 128 162 171 179 203 210 228 239 250 283 294 298 315 316 344 368 382 397 430 461 481 508 511 536 542 553 559 577 589 593 658 708 742 783 784 888 907 928 1002 1006 1053 1061 1086 1086 1088 1104 1114 1138 1144 1206 1221 1302 1340 1348 1350 1382 1387 1395 1407 1410 1420 1422 1427 1428 1432 1438 1439 1450 1456 1492 1508 1557 1598 1984 2874 2882 2893 2925 2941 2952 2957 2966 2984 2992 2992 3006 3009 3014 3016 3053 3123", "structure_Å": "Ru1 0.00 0.00 2.86; C2 1.90 2.40 2.22; H3 2.38 2.11 0.60; H4 2.77 1.84 2.58; H5 2.00 3.48 2.07; N6 0.72 1.85 2.37; C7 -0.51 2.49 2.04; C8 -0.70 3.92 2.48; H9 -0.56 4.01 3.57; H10 -1.71 4.28 2.23; H11 0.02 4.58 1.98; N12 -1.50 1.49 2.16; C13 -2.81 1.75 2.75; H14 -2.72 1.84 3.85; H15 -3.27 2.66 2.34; H16 -3.47 0.91 2.51; C17 -1.92 -2.67 2.85; H18 -1.14 -3.34 2.45; H19 -2.56 -2.40 1.99; H20 -2.53 -3.24 3.57; N21 -1.33 -1.51 3.45; C22 -1.71 -0.91 4.56; C23 -2.77 -1.41 5.50; H24 -2.52 -2.42 5.86; H25 -3.74 -1.47 4.98; H26 -2.89 -0.75 6.37; N27 -1.04 0.25 4.69; C28 -0.85 1.03 5.88; H29 -0.63 2.07 5.60; H30 -1.76 1.04 6.51; H31 -0.01 0.67 6.50; C32 1.40 -0.51 3.95; O33 2.27 -0.72 4.68; C34 1.18 -1.17 1.62; O35 2.19 -1.87 1.73; Ru(s) 0.11 -0.65 0.12; Ru(s) 2.58 2.33 -1.04; Ru(s) -1.25 1.80 0.10; Ru(s) 2.30 -2.36 -0.43"}}, "notes": ["Ru(Me-amd)2(CO)2* is bound differently on the clean face (Ru to 2 Ru; N to 1 Ru (×3); C to 1 Ru (×3); N to 2 Ru; O to 1 Ru), so the two faces' values are of unlike states.", "The two faces' tops are bound in unlike ways, so their difference includes a change of path."], "doubts": ["Some of these results are doubtful; see the notes after them."], "notes_on_the_results": {"doubts": ["Ru(Me-amd)2(CO)2* moves an atom of the slab or the layer by 0.95 Å, so it doesn't simply lie on the face as that was cut.", "Ru(Me-amd)2(CO)2* is 0.28 eV higher in rev-vdW-DF2 in the lowest pose found with no bond past the usual limit.", "In rev-vdW-DF2 1 of 4 starts of Ru(Me-amd)2(CO)2* on the clean face didn't stay as they were. The lowest of those became Ru(Me-amd)(CO)2* + Me-amd*, 0.19 eV below the given state, which may be short-lived.", "The top moves an atom of the slab or the layer by 0.85 Å, so it doesn't simply lie on the face as that was cut."]}, "run_times": ["a search for a fragment's layers with the learned potential PET-MAD (140 atoms): 4,195 s on 16 vCPUs (Intel Xeon).", "anneals by molecular dynamics, and relaxations with a learned potential, and not DFT (118 atoms): 108 s on one shared H100.", "relaxations with a learned potential, and not DFT (118 atoms): 1 s on one shared H100.", "rev-vdW-DF2 relaxation of a slab in our DFT code, 5 runs (118 atoms): 183 to 428 s each on 16 vCPUs (AMD EPYC, Intel Xeon).", "rev-vdW-DF2 single point on a slab in our DFT code, with a search for lower electronic states, 4 runs (118 to 153 atoms): 131 to 3,136 s each on 16 vCPUs (AMD EPYC, Intel Xeon).", "a search for a fragment's poses with the learned potential PET-MAD (153 atoms): 2,731 s on 16 vCPUs (AMD EPYC).", "a search for a step's saddles with the learned potential PET-MAD, 2 runs (153 atoms): 2,012 to 3,353 s each on 16 vCPUs (Intel Xeon).", "rev-vdW-DF2 search for a saddle and its ends in our DFT code, with the learned potential PET-MAD choosing the steps, 3 runs (153 atoms): 4,716 to 9,968 s each on 16 vCPUs (Intel Xeon).", "r²SCAN+rVV10 single point on a slab in our DFT code, with a search for lower electronic states, 2 runs (118 to 153 atoms): 407 to 641 s each on 16 vCPUs (AMD EPYC, Intel Xeon).", "optB88-vdW single point on a slab in our DFT code, with a search for lower electronic states, 2 runs (118 to 153 atoms): 115 to 274 s each on 16 vCPUs (AMD EPYC, Intel Xeon).", "RPBE single point on a slab in our DFT code, with a search for lower electronic states, 2 runs (118 to 153 atoms): 63 to 81 s each on 16 vCPUs (AMD EPYC, Intel Xeon).", "rev-vdW-DF2 force constants of an adsorbate by finite differences in our DFT code, 6 runs (153 atoms): 1,472 to 6,138 s each on 16 vCPUs (AMD EPYC, Intel Xeon)."]}